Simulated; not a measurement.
{"formula": "CaMg2(PO4)2", "space_group": "P-3", "property": "electronic permittivity and Born charges", "method": {"name": "HSE06 perturbation theory, with the ions held, on the structure from r²SCAN", "program": "dft", "known_error": "In our tests of HSE06 on 19 crystals without moments, the electronic permittivity was typically 2% from the measured one, and at worst 35% too low."}, "notes": ["The indices and the reflectance, at normal incidence, hold well below the gap and above the vibrations, and the polarisability is by Clausius and Mossotti's relation. A single permittivity is a mean over directions, and the single index and the reflectance follow from the mean electronic permittivity. The principal indices are listed lowest first, and the birefringence is their spread.", "Tensors have x along a and y in the plane of a and b, and a Born tensor is that of the atom at its site's listed position, with a row for each direction of the field. An element's sites are numbered in the structure's order.", "The structure's stability wasn't tested in HSE06.", "The remaining notes are on the crystal's structure and ground state.", "The gap in r²SCAN is typically 20 to 30% too narrow, by our tests."], "structure": {"cell": {"a": 5.152, "c": 7.576}, "sites": [["Ca", "1a", 0, 0, 0], ["Mg", "2d", "1/3", "2/3", 0.2958], ["P", "2d", "1/3", "2/3", 0.7439], ["O", "2d", "1/3", "2/3", 0.5448], ["O", "6g", 0.0411, 0.3946, 0.8137]], "relaxed_in": "r²SCAN", "starting_structure": "a calculated one, made by putting other elements into a structure from the Materials Project or the Crystallography Open Database and relaxing it with the learned potential PET-OMat"}, "values": {"electronic_permittivity": 2.34, "refractive_index": 1.53, "principal_refractive_indices": [1.531, 1.531, 1.531], "birefringence": 0.001, "reflectance_below_the_gap": 0.044, "electronic_polarisability_Å3_per_formula_unit": 12.9, "electronic_permittivity_tensor": [[2.34, 0, 0], [0, 2.34, 0], [0, 0, 2.35]], "born_charges_e": [{"site": "Ca", "mean": 2.45, "tensor": [[2.47, 0.15, 0], [-0.15, 2.47, 0], [0, 0, 2.42]]}, {"site": "Mg", "mean": 2.02, "tensor": [[2.0, -0.07, 0], [0.07, 2.0, 0], [0, 0, 2.06]]}, {"site": "P", "mean": 3.3, "tensor": [[3.27, -0.05, 0], [0.05, 3.27, 0], [0, 0, 3.38]]}, {"site": "O1", "mean": -1.59, "tensor": [[-1.09, 0.01, 0], [-0.01, -1.09, 0], [0, 0, -2.59]]}, {"site": "O2", "mean": -1.65, "tensor": [[-1.66, -0.43, 0.06], [-0.45, -1.95, 0.43], [0.04, 0.41, -1.35]]}]}, "ground_state": {"method": "r²SCAN", "program": "dft", "energy_above_hull_meV_per_atom": 26, "magnetic_order": "none"}, "run_times": {"this_property": ["HSE06 single point (13 atoms, 18 k-points): 15 s on 16 vCPUs (Intel Xeon).", "HSE06 DFPT permittivity and Born charges with their ground state (13 atoms, 18 k-points, further k-points of its own for the field's response): 25 s on 16 vCPUs (Intel Xeon).", "Together these used 11 vCPU-minutes."]}}